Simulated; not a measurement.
{"formula": "Rb2TlFeO4", "space_group": "I-4", "property": "band gap", "method": {"name": "HSE06, without phonons or spin–orbit coupling, but for the values that name the coupling", "program": "dft", "known_error": "In our tests on 44 magnetic insulators of 3d metals, HSE06 missed the measured gap, mostly an edge of absorption, by 0.7 eV on average, and was usually too wide."}, "notes": ["Whether the gap is direct is judged in the zone of the magnetic cell, which is twice as large as the crystal's primitive cell and folds its bands.", "Excitations within a partly filled d shell can absorb light far below this gap.", "That is with the moments along c, and is only an estimate, since a magnet's band edges may be other states in the two methods.", "The remaining notes are on the crystal's structure and ground state.", "r²SCAN+U can choose the wrong magnetic order, or give one to a crystal that really has none."], "values": {"band_gap_eV": 2.64, "gap_type": "indirect", "least_direct_gap_eV": 2.7, "band_gap_with_spin_orbit_eV": 2.64, "sizes_of_the_largest_moments_within_atomic_spheres_μB": {"Fe": 3.79, "O": 0.13}}, "structure": {"cell": {"a": 6.137, "c": 7.887}, "sites": [["Rb", "2a", 0, 0, 0], ["Rb", "2c", 0, 0.5, 0.25], ["Tl", "2b", 0, 0, 0.5], ["Fe", "2d", 0, 0.5, 0.75], ["O", "8g", 0.1401, 0.275, 0.6295]], "relaxed_in": "r²SCAN+U (U = 2.5 eV on Fe)", "starting_structure": "a calculated one from the Alexandria database"}, "ground_state": {"method": "r²SCAN+U", "program": "dft", "energy_above_hull_meV_per_atom": 54, "band_gap_eV": 1.68, "band_gap_with_spin_orbit_eV": 1.68, "magnetic_order": "antiferromagnetic"}, "notes_on_the_results": {"notes": ["Spin–orbit coupling doesn't change the gap in r²SCAN+U on this structure, and so is taken not to change HSE06's."]}, "run_times": {"this_property": ["HSE06 single point (16 atoms, 32 k-points, spin-polarised): 15 s on 16 vCPUs (Intel Xeon 6975P-C)."]}}